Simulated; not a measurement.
{"formula": "LiVO2", "space_group": "R-3m", "property": "relaxed structure and ground state", "method": {"name": "r²SCANh", "program": "dft", "in_general": "The crystal is relaxed with density functional theory in a plane-wave PAW code, using r²SCANh, a hybrid of r²SCAN with a tenth of exact exchange, with spin. DFT starts from a learned potential's guess (PET-MAD or PET-OMat) where that lies near the starting structure, and from the starting structure too where the guess goes far. A few collinear magnetic orders are tried wherever a moment survives, and the relaxation keeps the starting symmetry unless such an order lowers it. All this is at 0 K, for perfectly ordered crystals, without zero-point energy, spin–orbit coupling, a Hubbard U or long-range dispersion forces. Here r²SCAN relaxes each crystal first and searches its magnetic orders. r²SCANh then relaxes it again on a coarser k-mesh, and its energy is corrected to the usual mesh by the change that r²SCAN shows between the two. That leaves an error of about 2 meV per atom in an insulator, and up to 20 in a metal. Where both functionals give a crystal no moments and a gap of over 0.15 eV, and r²SCAN shows that the coarser mesh displaces its structure, that is corrected in the same way."}, "values": {"volume_Å3_per_atom": 8.85, "density_g_per_cm3": 4.22, "band_gap_eV": 1.7, "least_direct_gap_eV": 2.2, "magnetic_order": "antiferromagnetic", "net_spin_moment_μB_per_formula_unit": 0.0, "largest_atomic_spin_moment_μB": 1.47}, "structure": {"cell": {"a": 2.91, "c": 14.484}, "sites": [["Li", "3a", 0, 0, 0], ["V", "3b", 0, 0, 0.5], ["O", "6c", 0, 0, 0.2436]], "relaxed_in": "r²SCANh", "starting_structure": "a calculated one from the Materials Project", "before_relaxation": {"space_group": "R-3m", "cell": {"a": 2.888, "c": 14.577}, "sites": [["Li", "3a", 0, 0, 0], ["V", "3b", 0, 0, 0.5], ["O", "6c", 0, 0, 0.2451]]}}, "notes_on_the_results": {"notes": ["Relaxed LiVO₂: space group R-3m, 4 atoms in the primitive cell, 8.85 Å³ per atom, 4.22 g/cm³", "Neighbours: Li has 6 O at 2.12 Å [LiO₆ octahedron, angles 86 to 94°]. V has 6 O at 2.02 Å [VO₆ octahedron]. O has 3 V at 2.02 Å and 3 Li at 2.12 Å. The shortest Li–Li distance is 2.91 Å, V–V 2.91 Å and Li–V 2.94 Å.", "Formation energy: −2.672 eV per atom, from bcc Li (space group Im-3m), bcc V (space group Im-3m) and O₂ molecules.", "Magnetism: undecided, since the states that were compared may fill their orbitals differently. The results here are for the one that ends lowest, which is antiferromagnetic, with no net moment. That doubt is from r²SCAN's search. Spins are opposed in 2/3 of the V–V pairs at 2.91 Å. The spins form alternating (012) layers, 2.4 Å apart. The moments within atomic spheres, whose radii are about 0.4 of each atom's shortest bond and so grow with it, are V ±1.47 μB. r²SCAN searched the magnetic orders from ten collinear starts, and its best with opposed spins was then relaxed in r²SCANh, as were parallel spins. In r²SCANh it lies 63 meV per V below them.", "This order strains the crystal by up to 1.0% and shifts atoms by up to 0.02 Å, which is averaged out in the structure above. Before that averaging, V has 6 O (4 at 2.00 and 2 at 2.05 Å).", "r²SCAN had relaxed the crystal to 8.79 Å³ per atom.", "Band gap (r²SCANh): 1.70 eV, indirect. The least direct gap is 2.20 eV. That is in the zone of the magnetic cell, which is twice as large as the crystal's primitive cell and folds its bands. On this structure r²SCAN's gap is 0.48 eV, and its least direct gap is 0.72 eV."]}, "run_times": {"this_calculation": ["r²SCAN single point, 19 runs: from 3 s (4 atoms, 400 k-points, spin-polarised, light settings) to 13 s (4 atoms, 1,600 k-points, spin-polarised) on 4 vCPUs (AMD EPYC), summing to 1.8 min.", "r²SCAN single point, 4 runs (spin-polarised): from 5 s (8 atoms, 560 k-points) to 27 s (16 atoms, 400 k-points, light settings) on 16 vCPUs, summing to 53 s.", "r²SCAN relaxation (4 atoms, 500 k-points, spin-polarised, 7 steps): 6 s on 4 vCPUs (AMD EPYC).", "r²SCAN relaxation (8 atoms, 250 k-points, spin-polarised, 8 steps): 9 s on 16 vCPUs (Intel Xeon).", "r²SCANh single point, 3 runs (spin-polarised): from 6 s (4 atoms, 256 k-points) to 11 s (8 atoms, 128 k-points) on 16 vCPUs (AMD EPYC), summing to 25 s.", "PBEsol+U single point, 4 runs (spin-polarised): from 3 s (8 atoms, 45 k-points) to 3 s (4 atoms, 64 k-points) on 4 vCPUs (AMD EPYC), summing to 12 s.", "PBEsol+U search for the lowest filling of the orbitals, 2 runs (spin-polarised, light settings): 3 s (4 atoms, 64 k-points) and 9 s (8 atoms, 45 k-points) on 4 vCPUs (AMD EPYC).", "r²SCANh single point, 2 runs (spin-polarised): 13 s (4 atoms, 256 k-points) and 92 s (8 atoms, 128 k-points) on 16 vCPUs.", "r²SCANh relaxation, 2 runs (spin-polarised): 17 s (4 atoms, 256 k-points, 6 steps) and 49 s (8 atoms, 128 k-points, 7 steps) on 16 vCPUs (Intel Xeon).", "r²SCAN single point with band energies, 3 runs (8 atoms, 540 k-points, spin-polarised): from 5 s (bands at 8 k-points) to 14 s (bands at 33 k-points) on 16 vCPUs, summing to 28 s.", "r²SCANh single point with band energies (8 atoms, 96 k-points, bands at 2 k-points, spin-polarised): 11 s on 16 vCPUs (AMD EPYC).", "Together these used 89 vCPU-minutes."]}}